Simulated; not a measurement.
{"formula": "SrAg3Co4O12", "space_group": "Im-3", "property": "orbital make-up of the electronic states", "method": {"name": "r²SCAN+U (U = 2.3 eV on Co), with Löwdin's projections of the states", "program": "our DFT code", "known_error": "In our tests on eleven compounds of Cr to Ni, VASP's U, which acts on other orbitals than our DFT code's, gave the d states 1 to 9 points more of the valence edge, in one made the lowest empty state another band's, and moved the d states' centre up by up to 0.4 eV and the anion's p down by up to 0.6 in the five where those were compared, while another choice of orbitals often changes a share by 10 to 60% of itself."}, "notes": ["Our DFT code projects the states on free atoms' orbitals, made orthogonal by Löwdin's method, and our own script averages over energy, so counts and shares are approximate.", "A shell's centre is the mean energy of the middle 80% of its filled states, over all its element's atoms, and its marks are the means around their 10% and 90% points. Its count includes its share of the bonds, so a formally empty shell has one too.", "What a shell has below the lowest energy that is counted, as in the 2s bands of N, O and F, is left out, so its count can be short.", "Energies are from the Fermi level, and states are counted down to −12 eV. A shell may have gaps between its marks, so its centre is a mean and needn't be a level. Weight in a distant band can pull a mark far out, and the centre too.", "The U lowers the filled states of the shell that it acts on and raises the empty ones, so these figures depend on its size.", "Densities of states are of both spins, and are converged to about 5%, except beside narrow peaks and in dips. Those at the Fermi level are averaged over about 0.1 eV, so beside a steep edge they take in its tail.", "The rest of the states lies in shells that aren't named, such as most elements' outer s, or in no orbital, as between the atoms. Most metals' empty p shells aren't projected on, so their neighbours' counts and shares take in part of that weight.", "The empty d shell of Sr is projected on for the shares, and not for the counts.", "The d shell of Sr is wide enough to take in part of the neighbours' states, so its weight at the Fermi level can be too high.", "The remaining notes are on the crystal's structure and ground state.", "r²SCAN+U can choose the wrong magnetic order, or give one to a crystal that really has none."], "caution": "The crystal's structure or ground state is in some doubt; see the notes after the results.", "structure": {"cell": {"a": 7.423}, "sites": [["Ag", "6b", 0, 0.5, 0.5], ["Sr", "2a", 0, 0, 0], ["Co", "8c", 0.25, 0.25, 0.25], ["O", "24g", 0, 0.186, 0.3014]], "relaxed_in": "r²SCAN+U (U = 2.3 eV on Co)", "starting_structure": "a calculated one from the Open Quantum Materials Database"}, "values": {"filled_shells": {"Ag 4d": {"electrons_per_atom": 9.1, "centre_eV": -4.05, "lower_mark_eV": -6.3, "upper_mark_eV": -1.6}, "Co 3d": {"electrons_per_atom": 7.0, "centre_eV": -3.59, "lower_mark_eV": -6.1, "upper_mark_eV": -1.0}, "O 2p": {"electrons_per_atom": 5.0, "centre_eV": -3.26, "lower_mark_eV": -6.2, "upper_mark_eV": -0.8}}, "states_at_the_fermi_level_per_eV_per_atom": 0.12, "mean_states_per_eV_per_atom_in_ranges_from_the_fermi_level": {"−1.5 to 0 eV": 0.76, "−0.3 to 0 eV": 0.17, "0 to 0.3 eV": 0.12, "0 to 1.5 eV": 0.24}, "shares_at_the_fermi_level_percent": {"O 2p": 60, "Co 3d": 30, "Ag 4d": 5, "the rest": 5}, "states_at_the_fermi_level_per_eV_per_atom_of_its_element": {"Ag 4d": 0.044, "Sr 4d": 0.006, "Co 3d": 0.18, "O 2p": 0.12}}, "ground_state": {"method": "r²SCAN+U", "program": "our DFT code", "energy_above_hull_meV_per_atom": 71, "magnetic_order": "ferromagnetic"}, "notes_on_the_results": {"notes": ["Within 1.5 eV of the Fermi level the density of states, per eV and atom and averaged over about 0.1 eV, is highest (1.40) at −0.90 eV. It stays above half of that from −1.78 to −0.48 eV, which reaches beyond those 1.5 eV. Within 1.5 eV of the Fermi level it is lowest (0.11) at +0.95 eV.", "The remaining notes are on the crystal's structure and ground state.", "The Co ions lie on a symmetry axis and, by a rough count from the net moment, may have their d level partly filled, and no run started from a Jahn–Teller distortion that alternates from ion to ion. So r²SCAN+U could have missed a gap that needs such a distortion, or an order of the orbitals or charges.", "The electrons with a U may settle in several states, and this is the lowest that a search found in this cell.", "The crystal comes out as a metal with its U, which suits insulators: a U favours moments, and an order of charges or orbitals that would open a gap can be missed."]}, "run_times": {"this_property": ["Our DFT code, r²SCAN+U single point with density of states, 2 runs (20 atoms, 7×7×7 k-mesh, 13×13×13 k-mesh for the density of states, spin-polarised): 24 to 50 s each on 16 vCPUs.", "Of these, the runs added for the analysis of the shells (methods run: r²SCAN+U) used 13 vCPU-minutes.", "Of these, the runs added for the analysis of the Fermi level (methods run: r²SCAN+U) used 6.4 vCPU-minutes.", "A calculation may also rest on runs that weren't added for it."]}}